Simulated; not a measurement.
{"formula": "Ag4InGa", "space_group": "C2/m", "property": "orbital make-up of the electronic states", "method": {"name": "r²SCAN, with Löwdin's projections of the states", "program": "our DFT code", "known_error": "In our tests on 61 crystals, our DFT code and VASP agreed within 0.05 eV on a centre and 1 point on a share nine times in ten, but another choice of orbitals often changes a share by 10 to 60% of itself, and typically moves a centre by 0.1 eV, or by 0.3 for an early metal's d and 0.7 for a metal's p."}, "notes": ["Our DFT code projects the states on free atoms' orbitals, made orthogonal by Löwdin's method, and our own script averages over energy, so counts and shares are approximate.", "A shell's centre is the mean energy of the middle 80% of its filled states, over all its element's atoms, and its marks are the means around their 10% and 90% points. Its count includes its share of the bonds, so a formally empty shell has one too.", "Energies are from the Fermi level, and states are counted down to −12 eV, or −17 for In 5s, In 5p, Ga 4s and Ga 4p. A shell may have gaps between its marks, so its centre is a mean and needn't be a level. Weight in a distant band can pull a mark far out, and the centre too.", "Densities of states are of both spins, and are converged to about 5%, except beside narrow peaks and in dips. Those at the Fermi level are averaged over about 0.1 eV, so beside a steep edge they take in its tail.", "The rest of the states lies in shells that aren't named, such as most elements' outer s, or in no orbital, as between the atoms. Most metals' empty p shells aren't projected on, so their neighbours' counts and shares take in part of that weight.", "These states are calculated without spin–orbit coupling, which would split In 5p."], "values": {"filled_shells": {"Ag 4d": {"electrons_per_atom": 9.8, "centre_eV": -5.08, "lower_mark_eV": -6.1, "upper_mark_eV": -3.9}, "In 5s": {"electrons_per_atom": 1.3, "centre_eV": -5.76, "lower_mark_eV": -8.7, "upper_mark_eV": -1.3}, "In 5p": {"electrons_per_atom": 2.4, "centre_eV": -3.32, "lower_mark_eV": -7.0, "upper_mark_eV": -0.5}, "Ga 4s": {"electrons_per_atom": 1.4, "centre_eV": -6.37, "lower_mark_eV": -8.8, "upper_mark_eV": -1.5}, "Ga 4p": {"electrons_per_atom": 2.5, "centre_eV": -3.26, "lower_mark_eV": -6.7, "upper_mark_eV": -0.5}}, "states_at_the_fermi_level_per_eV_per_atom": 0.29, "mean_states_per_eV_per_atom_in_ranges_from_the_fermi_level": {"−1.5 to 0 eV": 0.31, "−0.3 to 0 eV": 0.3, "0 to 0.3 eV": 0.3, "0 to 1.5 eV": 0.28}, "shares_at_the_fermi_level_percent": {"Ga 4p": 30, "In 5p": 26, "Ag 4d": 12, "In 5s": 5, "Ga 4s": 4, "the rest": 23}, "states_at_the_fermi_level_per_eV_per_atom_of_its_element": {"Ag 4d": 0.052, "In 5s": 0.082, "In 5p": 0.47, "Ga 4s": 0.073, "Ga 4p": 0.53}}, "structure": {"cell": {"a": 5.38, "b": 7.915, "c": 5.947, "beta": 118}, "sites": [["Ag", "8j", 0.0198, 0.3153, 0.2591], ["In", "2a", 0, 0, 0], ["Ga", "2c", 0, 0, 0.5]], "relaxed_in": "r²SCAN", "starting_structure": "a calculated one from the Alexandria database"}, "ground_state": {"method": "r²SCAN", "program": "our DFT code", "energy_above_hull_meV_per_atom": 72, "magnetic_order": "none"}, "notes_on_the_results": {"notes": ["Within 1.5 eV of the Fermi level the density of states, per eV and atom and averaged over about 0.1 eV, is highest (0.33) at −1.05 eV. Within 1.5 eV of the Fermi level it is lowest (0.25) at +1.25 eV."]}, "run_times": {"this_property": ["Our DFT code, r²SCAN single point with density of states (6 atoms, 567 k-points, 3,328-point k-mesh for the density of states): 31 s on 16 vCPUs (Intel Xeon)."]}}